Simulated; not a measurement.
{"formula": "CsCo2PdBr8", "space_group": "R-3", "property": "orbital make-up of the electronic states", "method": {"name": "r²SCAN+U+rVV10 (U = 2.3 eV on Co), with Löwdin's projections of the states", "program": "our DFT code", "known_error": "In our tests on eleven compounds of Cr to Ni, VASP's U, which acts on other orbitals than our DFT code's, gave the d states 1 to 9 points more of the valence edge, in one made the lowest empty state another band's, and moved the d states' centre up by up to 0.4 eV and the anion's p down by up to 0.6 in the five where those were compared, while another choice of orbitals often changes a share by 10 to 60% of itself."}, "notes": ["Our DFT code projects the states on free atoms' orbitals, made orthogonal by Löwdin's method, and our own script averages over energy, so counts and shares are approximate.", "A shell's centre is the mean energy of the middle 80% of its filled states, over all its element's atoms, and its marks are the means around their 10% and 90% points. Its count includes its share of the bonds, so a formally empty shell has one too.", "Energies are from the valence-band top, and states are counted down to −12 eV, or −17 for Cs 5p and Br 4p. A shell may have gaps between its marks, so its centre is a mean and needn't be a level. Weight in a distant band can pull a mark far out, and the centre too.", "The U lowers the filled states of the shell that it acts on and raises the empty ones, so these figures depend on its size.", "The shares of the highest filled and the lowest empty state are means over any states that are degenerate with them. Those within 0.3 eV can differ, since a flatter band nearby can outweigh that state.", "The rest of the states lies in shells that aren't named, such as most elements' outer s, or in no orbital, as between the atoms. Most metals' empty p shells aren't projected on, so their neighbours' counts and shares take in part of that weight.", "The empty d shell of Cs isn't projected on, so the other atoms' shares take in part of that weight.", "These states are calculated without spin–orbit coupling, which would split Br 4p and Cs 5p.", "The remaining notes are on the crystal's structure and ground state.", "r²SCAN+U+rVV10 can choose the wrong magnetic order, or give one to a crystal that really has none."], "caution": "The crystal's structure or ground state is in some doubt; see the notes after the results.", "values": {"filled_shells": {"Cs 5p": {"electrons_per_atom": 6.0, "centre_eV": -7.12, "lower_mark_eV": -7.2, "upper_mark_eV": -7.0}, "Co 3d": {"electrons_per_atom": 7.3, "centre_eV": -3.8, "lower_mark_eV": -5.5, "upper_mark_eV": -1.4}, "Pd 4d": {"electrons_per_atom": 8.7, "centre_eV": -3.31, "lower_mark_eV": -5.0, "upper_mark_eV": -1.3}, "Br 4p": {"electrons_per_atom": 5.4, "centre_eV": -2.29, "lower_mark_eV": -4.7, "upper_mark_eV": -0.7}}, "shares_within_0.3_eV_of_the_valence_band_top_percent": {"Br 4p": 64, "Pd 4d": 23, "Co 3d": 9, "the rest": 3}, "shares_within_0.3_eV_of_the_conduction_band_bottom_percent": {"Br 4p": 57, "Pd 4d": 32, "Co 3d": 7, "the rest": 4}, "shares_of_the_highest_filled_state_percent": {"Br 4p": 69, "Pd 4d": 19, "Co 3d": 10, "the rest": 2}, "shares_of_the_lowest_empty_state_percent": {"Br 4p": 55, "Pd 4d": 33, "Co 3d": 6, "the rest": 5}, "other_spins_edge_below_the_valence_band_top_eV": 0.41, "other_spins_edge_above_the_conduction_band_bottom_eV": 0.25, "top_and_bottom_have_opposite_spins": false}, "structure": {"cell": {"a": 6.537, "c": 28.587}, "sites": [["Cs", "3a", 0, 0, 0], ["Co", "6c", 0, 0, 0.2418], ["Pd", "3b", 0, 0, 0.5], ["Br", "6c", 0, 0, 0.3239], ["Br", "18f", -0.0234, 0.307, 0.4476]], "relaxed_in": "r²SCAN+U+rVV10 (U = 2.3 eV on Co)", "starting_structure": "a calculated one from the Alexandria database"}, "ground_state": {"method": "r²SCAN+U+rVV10", "program": "our DFT code", "energy_above_hull_meV_per_atom": 84, "magnetic_order": "ferrimagnetic"}, "notes_on_the_results": {"notes": ["The highest energy at which Cs 5p holds most of the states is −6.99 eV, and the next band begins 1.25 eV above that.", "The remaining notes are on the crystal's structure and ground state.", "A distortion to a lower symmetry strains the crystal by up to 3.0% and shifts atoms by up to 0.07 Å, which is averaged out in the structure that is given.", "The electrons with a U may settle in several states, and this is the lowest that a search found in this cell.", "The crystal has moments on Pd, which has no U, and in our tests on such compounds so narrow a gap in r²SCAN+U+rVV10 was typically a seventh of HSE06's."]}, "run_times": {"this_property": ["Our DFT code, r²SCAN+U+rVV10 single point with density of states (24 atoms, 45 k-points, 270-point k-mesh for the density of states, spin-polarised): 3.8 min on 16 vCPUs (AMD EPYC)."]}}